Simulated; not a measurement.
{"material": "amorphous Ge₁₇As₁₃Se₄₃Te₂₇", "family": "infrared chalcogenide glasses", "design": {"base": "Se", "second": "As", "second_percent": 13, "third": "Ge", "third_percent": 17, "fourth": "Te", "fourth_percent": 27}, "nominal_atomic_percent": {"As": 13.0, "Ge": 17.0, "Se": 43.0, "Te": 27.0}, "method": "One cell of this glass, which learned potentials quenched from the melt and DFT then relaxed. One cell's values scatter about the glass's. The melts were cooled under a load, which was chosen to bring six trial glasses near their measured densities. So fast a quench leaves more disorder than a real glass has, and the composition may really crystallise or unmix. VASP then calculated the cells in r²SCAN+rVV10 at one k-point, without spin. A cell counts as relaxed if no force is over 0.15 eV/Å. A learned potential proposes how the ions follow a strain or a field, and directions in which it slides are pinned. That can leave one cell's modulus a fifth too high. The moduli are Voigt's averages, an upper bound. Neighbours are counted within 0.4 Å of the sum of their covalent radii but not across four-membered rings, and their means are over the atoms. The mean bond length averages each kind of bond's median. The formation energy is from the elements' crystals and molecules, whose runs had their own cutoff and k-meshes, with no correction. The electrons' responses are plain r²SCAN's. The spectrum is of independent electrons on a finer mesh, with the empty bands raised by HSE06's shift. Tauc's line is fitted where α is 100,000 to 400,000 per cm. The index is at 1550 nm, from that spectrum alone. The index leaves out the defects' absorption, below the Tauc gap or under 0.25 eV in r²SCAN. A nearly gapless cell's index can be a fifth from the others'.", "check_against_measurements": {"summary": "Against measurements on chalcogenide films and glasses, this method's mean error, and its root-mean-square error in a change, were: density 3% low and 4% (32 cases, and 1 with no value); Young's modulus 14% low and 20% (32 cases); index 7% high and 11% (18 cases); dielectric constant κ 4% high and 24% (8 cases, and 2 with no value); Tauc gap 22% low and 29% (27 cases). Over amorphous materials of all sorts, they were 1% high and 2% for 50 bond lengths, and 1% high and 13% for 53 coordination numbers. Between like materials the Tauc gap did no better than predicting no change. There were too few cases to judge dielectric constant κ. No formation energy or thermal conductivity was compared.", "properties": {"density": {"bar": "met", "least_change_taken_as_resolved": "10%"}, "Young's modulus": {"bar": "missed, with an error in a change of 20%, against a bar of 13% and 44% for predicting no change", "least_change_taken_as_resolved": "22%"}, "refractive index": {"bar": "missed, with an error in a change of 11%, against a bar of 3.5% and 22% for predicting no change", "least_change_taken_as_resolved": "13%"}, "mean bond length": {"bar": "missed, with an error in a change of 2.7% among films, against a bar of 2% and 22% for predicting no change", "least_change_taken_as_resolved": "4%"}, "mean coordination number": {"bar": "missed, with an error in a change of 13% (15% among films), against a bar of 10% and 69% for predicting no change", "least_change_taken_as_resolved": "17%"}}, "failed": {"Tauc gap, between like materials": "an error in a change of 29%, against a bar of 9% and 24% for predicting no change"}}, "atoms_in_the_cell": {"As": 14, "Ge": 17, "Se": 44, "Te": 28}, "density_g_per_cm3": 4.636, "youngs_modulus_gpa": 14.156, "mean_coordination": 2.466, "mean_bond_length_angstrom": 2.486, "formation_energy_ev_per_atom": -0.063, "bulk_modulus_gpa": 12.293, "shear_modulus_gpa": 5.411, "failures": [], "structure_from_the_learned_potential": {"cubic_cell_side_angstrom": 14.846, "positions_angstrom": {"As": [[11.037, 12.316, 6.955], [6.691, 12.206, 13.183], [7.5, 1.689, 5.366], [10.282, 6.117, 9.23], [8.979, 3.992, 9.102], [0.973, 13.261, 9.274], [13.028, 8.83, 10.99], [9.85, 4.365, 5.485], [6.319, 7.955, 3.614], [4.373, 7.955, 12.376], [12.571, 4.809, 0.234], [4.421, 6.601, 6.658], [8.759, 2.722, 12.553], [3.365, 12.597, 9.115]], "Ge": [[8.455, 10.612, 5.105], [9.254, 8.507, 11.663], [9.812, 12.689, 0.401], [8.408, 6.312, 14.561], [2.873, 9.367, 5.535], [9.382, 13.974, 3.895], [2.691, 1.307, 1.602], [9.226, 9.193, 1.885], [4.444, 3.569, 8.485], [14.42, 3.056, 2.988], [3.537, 11.413, 11.226], [3.68, 4.948, 11.596], [5.439, 4.253, 14.015], [11.161, 11.226, 10.218], [2.582, 9.249, 13.456], [5.662, 0.006, 8.689], [0.523, 11.29, 6.139]], "Se": [[3.24, 3.39, 6.438], [5.042, 1.872, 1.68], [11.411, 3.525, 1.911], [5.253, 9.77, 11.081], [10.242, 2.934, 7.373], [0.835, 7.942, 14.357], [9.859, 6.916, 1.526], [7.389, 13.487, 9.496], [10.295, 9.628, 3.984], [8.538, 1.23, 3.21], [5.673, 1.902, 14.271], [12.94, 11.158, 11.763], [9.723, 4.913, 13.13], [14.795, 4.526, 1.16], [11.171, 13.321, 9.145], [14.725, 11.339, 8.408], [0.506, 8.945, 5.683], [6.076, 4.847, 11.815], [8.974, 11.12, 7.34], [11.052, 13.366, 2.338], [10.174, 2.544, 10.633], [12.774, 1.573, 2.129], [5.531, 5.675, 8.6], [3.737, 14.765, 10.067], [2.823, 6.996, 10.821], [7.652, 8.255, 13.419], [6.595, 9.269, 5.617], [6.865, 9.507, 1.852], [1.481, 10.443, 11.722], [10.339, 14.446, 6.017], [7.569, 12.469, 3.921], [6.402, 2.22, 8.59], [2.898, 3.175, 10.28], [3.123, 4.847, 13.937], [1.82, 2.534, 3.486], [11.392, 7.736, 12.384], [11.766, 9.297, 8.959], [9.079, 10.86, 11.273], [6.594, 5.35, 0.92], [2.79, 11.744, 5.604], [3.866, 8.746, 7.591], [10.261, 10.382, 0.097], [8.331, 7.422, 9.777], [5.44, 13.792, 6.579]], "Te": [[14.067, 9.865, 14.838], [1.545, 1.696, 14.123], [4.971, 0.909, 5.052], [7.321, 13.525, 0.504], [4.095, 12.92, 13.453], [14.805, 7.081, 2.546], [13.685, 0.073, 6.315], [12.744, 6.549, 4.309], [14.826, 13.499, 1.65], [0.618, 13.977, 13.778], [7.371, 14.356, 11.893], [14.491, 5.108, 11.892], [3.684, 8.196, 3.326], [14.077, 0.907, 10.921], [7.229, 4.252, 5.056], [2.021, 5.616, 6.887], [1.442, 14.787, 7.135], [13.717, 12.6, 4.61], [10.356, 1.406, 14.296], [10.103, 6.712, 6.674], [14.491, 2.396, 8.686], [14.735, 9.907, 2.722], [12.898, 3.069, 13.057], [13.617, 4.11, 5.263], [13.406, 4.917, 9.401], [11.176, 13.801, 13.311], [2.572, 13.739, 2.522], [3.476, 10.906, 0.424]]}}, "structure_relaxed_by_dft": {"cubic_cell_side_angstrom": 14.951, "positions_angstrom": {"As": [[11.23, 12.406, 6.968], [6.735, 12.32, 13.259], [7.583, 1.607, 5.338], [10.422, 6.153, 9.231], [9.048, 4.044, 9.192], [1.13, 13.371, 9.257], [13.145, 8.822, 11.076], [10.008, 4.257, 5.561], [6.413, 8.104, 3.786], [4.147, 7.994, 12.558], [12.553, 4.766, 0.27], [4.521, 6.648, 6.775], [8.717, 2.723, 12.741], [3.542, 12.658, 9.069]], "Ge": [[8.526, 10.724, 5.138], [9.37, 8.534, 11.758], [9.763, 12.758, 0.441], [8.352, 6.405, 14.696], [2.933, 9.405, 5.642], [9.564, 14.072, 3.917], [2.595, 1.451, 1.49], [9.176, 9.271, 1.881], [4.573, 3.564, 8.482], [14.395, 3.104, 3.099], [3.612, 11.467, 11.206], [3.747, 4.877, 11.643], [5.474, 4.317, 14.186], [11.239, 11.23, 10.258], [2.268, 9.36, 13.352], [5.763, 0.03, 8.681], [0.552, 11.342, 6.132]], "Se": [[3.39, 3.418, 6.404], [4.656, 2.675, 1.962], [11.345, 3.58, 2.014], [5.224, 9.71, 11.251], [10.339, 2.897, 7.52], [0.301, 8.203, 14.041], [9.847, 7.016, 1.51], [7.521, 13.705, 9.629], [10.267, 9.602, 3.989], [8.704, 1.202, 3.209], [5.92, 2.11, 0.043], [12.991, 11.147, 11.849], [9.705, 4.886, 13.422], [14.792, 4.512, 1.226], [11.278, 13.339, 9.195], [14.828, 11.522, 8.382], [0.585, 8.973, 5.768], [6.13, 4.858, 11.961], [9.158, 11.208, 7.352], [11.143, 13.346, 2.317], [10.142, 2.585, 10.827], [12.646, 1.645, 2.383], [5.661, 5.671, 8.693], [3.828, 14.849, 10.049], [2.823, 6.912, 10.875], [7.683, 8.295, 13.435], [6.55, 9.568, 5.713], [6.829, 9.612, 1.939], [1.463, 10.623, 11.53], [10.506, 14.558, 6.047], [7.703, 12.612, 3.974], [6.544, 2.232, 8.543], [3.041, 3.103, 10.272], [3.122, 4.679, 13.961], [1.552, 2.179, 3.597], [11.488, 7.713, 12.469], [11.887, 9.302, 9.031], [9.154, 10.884, 11.319], [6.4, 5.738, 0.906], [2.844, 11.78, 5.627], [3.899, 8.779, 7.719], [10.156, 10.45, 0.067], [8.45, 7.364, 9.923], [5.592, 13.869, 6.591]], "Te": [[13.989, 10.195, 0.059], [1.735, 1.607, 13.876], [5.134, 0.743, 4.869], [7.251, 13.524, 0.579], [4.092, 12.935, 13.495], [14.764, 7.266, 2.419], [13.849, 0.048, 6.381], [12.815, 6.732, 4.326], [0.251, 13.697, 1.536], [0.735, 13.977, 13.742], [7.273, 14.557, 12.01], [14.773, 4.91, 12.214], [3.773, 8.11, 3.514], [14.514, 1.007, 11.087], [7.388, 4.183, 5.077], [2.151, 5.589, 6.959], [1.533, 14.907, 7.136], [13.964, 12.765, 4.572], [10.409, 1.393, 14.428], [10.07, 6.656, 6.659], [14.688, 2.462, 8.787], [0.08, 10.065, 2.617], [12.969, 2.986, 13.271], [13.78, 4.355, 5.339], [13.636, 4.951, 9.741], [11.084, 13.885, 13.417], [2.9, 13.912, 2.284], [3.263, 10.898, 0.272]]}}, "run_times": ["melt and quench on a learned NEP in LAMMPS, and an anneal on PET-MAD-S 1.6, 6 runs (97 to 103 atoms): 610 to 1,033 s each on 4 vCPUs (AMD EPYC, Intel Xeon).", "r²SCAN+rVV10 relaxation in VASP, 6 runs (97 to 103 atoms): 513 to 2,252 s each on 16 vCPUs (AMD EPYC, Intel Xeon).", "r²SCAN response to a field in VASP, 4 runs (97 to 103 atoms): 2,709 to 4,899 s each on 16 vCPUs (AMD EPYC).", "r²SCAN+rVV10 force constants in VASP, 4 runs (97 to 103 atoms): 428 to 948 s each on 16 vCPUs (AMD EPYC).", "r²SCAN+rVV10 elastic constants in VASP, 6 runs (97 to 103 atoms): 828 to 1,832 s each on 16 vCPUs (AMD EPYC, Intel Xeon).", "HSE06 levels in VASP, 4 runs (97 to 103 atoms): 203 to 386 s each on 16 vCPUs (AMD EPYC).", "r²SCAN optical spectrum in VASP, 4 runs (97 to 103 atoms): 454 to 1,343 s each on 16 vCPUs (AMD EPYC)."]}